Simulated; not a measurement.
{"material": "amorphous Ge₃₇Te₃₀S₁₉Se₁₄", "nominal_atomic_percent": {"Ge": 37.0, "S": 19.0, "Se": 14.0, "Te": 30.0}, "how_its_cells_were_made": "A learned potential (a NEP) cooled 6 melts of about 100 atoms (starting temperature 1200 K) at 0.7 K/ps, under 0.3 GPa, and another, PET-MAD, annealed them. VASP, in r²SCAN+rVV10 without spin, then relaxed each glass's atoms and volume at 0 K. The melts were cooled under a load, which was chosen to bring six trial glasses near their measured densities. So fast a quench leaves more disorder than a real glass has, and the composition may really crystallise or unmix.", "cell": "Number 6 of 6. One cell's values scatter about the glass's.", "atoms_in_the_cell": {"Ge": 37, "S": 19, "Se": 14, "Te": 30}, "structure": {"method": "A learned potential's quench, last relaxed in r²SCAN+rVV10 by our DFT code.", "cubic_cell_side_angstrom": 14.505, "positions_angstrom": {"Ge": [[2.85, 3.62, 13.66], [2.48, 0.43, 11.45], [12.63, 9.97, 5.56], [10.18, 0.52, 12.01], [5.82, 12.17, 4.65], [1.9, 6.58, 2.95], [14.21, 0.77, 3.1], [3.29, 0.35, 3.94], [8.67, 3.0, 1.93], [13.37, 11.9, 13.32], [0.19, 8.09, 12.35], [2.12, 2.95, 9.79], [10.77, 1.61, 6.55], [5.97, 11.03, 7.75], [14.36, 7.59, 9.09], [5.97, 3.44, 11.19], [1.86, 3.13, 5.0], [10.54, 6.06, 0.23], [6.43, 11.43, 10.72], [1.2, 14.31, 6.27], [12.4, 0.61, 0.17], [9.17, 6.44, 11.59], [7.25, 9.92, 2.4], [8.6, 3.47, 5.3], [1.28, 7.92, 5.87], [13.18, 3.94, 8.59], [8.61, 4.98, 8.43], [13.73, 6.57, 5.5], [10.54, 4.4, 11.61], [11.94, 13.94, 3.88], [5.96, 6.86, 9.86], [8.71, 10.39, 5.68], [6.58, 9.99, 13.85], [10.47, 13.66, 0.55], [3.88, 12.06, 12.86], [3.12, 10.09, 0.78], [0.21, 6.22, 14.14]], "S": [[5.72, 13.08, 12.06], [0.68, 1.67, 10.9], [5.43, 10.18, 3.66], [14.39, 1.69, 5.29], [4.34, 9.84, 13.09], [12.19, 1.29, 12.56], [12.35, 8.01, 4.49], [8.87, 0.09, 13.77], [1.48, 8.63, 3.75], [7.72, 10.06, 11.92], [4.5, 12.08, 6.47], [10.67, 4.03, 13.81], [1.85, 13.2, 4.22], [2.1, 6.95, 0.74], [7.91, 12.47, 5.46], [8.59, 2.04, 7.07], [10.02, 7.66, 13.24], [7.16, 2.98, 3.72], [7.47, 12.25, 8.92]], "Se": [[3.47, 12.53, 0.59], [12.25, 1.78, 8.45], [3.39, 1.12, 6.18], [6.12, 4.49, 8.86], [6.97, 9.13, 6.73], [10.89, 3.06, 4.68], [11.17, 13.82, 6.18], [0.57, 3.82, 14.29], [2.34, 2.13, 2.68], [9.7, 13.78, 2.75], [4.72, 10.24, 9.58], [7.34, 11.71, 0.8], [9.26, 9.47, 3.58], [1.02, 4.08, 7.99]], "Te": [[4.16, 5.68, 3.92], [6.74, 5.88, 12.37], [8.04, 5.88, 6.01], [9.06, 5.72, 2.3], [11.99, 5.82, 7.26], [11.03, 11.24, 14.24], [6.88, 7.9, 0.81], [12.76, 7.05, 1.15], [12.61, 2.56, 1.79], [13.04, 11.49, 3.58], [12.61, 8.56, 10.9], [0.02, 13.66, 0.36], [3.51, 6.79, 6.53], [9.05, 2.48, 10.68], [13.25, 12.66, 10.75], [6.53, 2.76, 0.21], [1.98, 12.38, 11.12], [14.46, 4.9, 3.61], [10.73, 10.3, 7.3], [4.67, 4.75, 0.71], [5.66, 14.24, 3.14], [3.25, 4.81, 11.32], [0.22, 9.85, 7.3], [4.07, 1.23, 9.51], [3.37, 1.09, 13.8], [10.55, 12.95, 10.43], [8.65, 7.66, 9.38], [13.12, 4.52, 11.1], [2.03, 8.42, 10.62], [0.4, 9.92, 14.28]]}}, "density": {"method": "The volume that VASP's r²SCAN+rVV10 gave after the learned potential's quench.", "known_error": "It was about 4% under the measured density in 32 chalcogenide glasses and films.", "g_per_cm3": 4.48}, "thermal_conductivity": {"method": "Calculated by the harmonic theory of Allen and Feldman, in r²SCAN+rVV10 without spin, by our plane-wave PAW DFT code. That relaxed the cell's atoms again at its volume, to 0.003 eV/Å, and found its force constants by perturbation theory, at 300 eV and Γ. They were interpolated to 4×4×4 wavevectors, with the long-ranged forces of the Born charges. A mode's diffusivity sums its couplings to the others by the heat flux, and we gave that sum's delta function a Gaussian's standard deviation of 0.42 meV, which is four spacings of the lower half of the modes. The modes have Bose–Einstein statistics, and the structure is frozen at every temperature. Anharmonicity, the long free paths of sound waves, any electrons' heat and a film's interfaces are left out.", "known_error": "It usually reads low, and it failed its check on changes. For about 35 chalcogenide glasses and films at room temperature, it gave a median of about 0.75 of the measured value, and 0.6 to 1.15 for eight in ten. Most bulk selenides read about 0.7, as did Ge₂Sb₂Te₅, the best-measured film, while one laboratory's films and two Te-rich glasses mostly read high. It followed the changes among bulk Ge–Ga–Se glasses, but among like tellurides it did worse than assuming none. Other temperatures are unchecked, and many such glasses soften or crystallise below 600 K.", "at_300_k_w_per_m_k": 0.14, "along_x_y_and_z_at_300_k_w_per_m_k": [0.122, 0.122, 0.175], "by_temperature_w_per_m_k": {"100 K": 0.127, "150 K": 0.134, "200 K": 0.137, "250 K": 0.139, "300 K": 0.14, "400 K": 0.141, "500 K": 0.141, "600 K": 0.141}}, "dielectric_response": {"method": "Perturbation theory in r²SCAN+rVV10 by our DFT code, on one shifted k-point, with the ions' part from the harmonic modes at Γ. One soft mode can dominate that part in a cell.", "known_error": "These weren't checked against measurements, and defect levels in a quenched cell's gap can inflate them. In 99 chalcogenide cells the electronic constant was a median 6% above that of a method in VASP, and the static one 9%. In this cell, the program warned that the k-points may be too few for this response.", "electronic_dielectric_constant": 9.67, "static_dielectric_constant": 15.5, "mean_born_charges_e": {"Ge": 2.23, "S": -1.75, "Se": -1.43, "Te": -0.96}}, "run_times": ["r²SCAN+rVV10 relaxation, perturbation theory with a field and Allen–Feldman sums in our DFT code (100 atoms): 680 s on 16 vCPUs (AMD EPYC)."]}